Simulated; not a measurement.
{"formula": "NaMgPdCl6", "space_group": "C2/c", "property": "orbital make-up of the electronic states", "method": {"name": "r²SCAN, with Löwdin's projections of the states", "program": "our DFT code", "known_error": "In our tests on 61 crystals, our DFT code and VASP agreed within 0.05 eV on a centre and 1 point on a share nine times in ten, but another choice of orbitals often changes a share by 10 to 60% of itself, and typically moves a centre by 0.1 eV, or by 0.3 for an early metal's d and 0.7 for a metal's p."}, "notes": ["Our DFT code projects the states on free atoms' orbitals, made orthogonal by Löwdin's method, and our own script averages over energy, so counts and shares are approximate.", "A shell's centre is the mean energy of the middle 80% of its filled states, over all its element's atoms, and its marks are the means around their 10% and 90% points. Its count includes its share of the bonds, so a formally empty shell has one too.", "Energies are from the valence-band top, and states are counted down to −12 eV, or −17 for Cl 3p. A shell may have gaps between its marks, so its centre is a mean and needn't be a level. Weight in a distant band can pull a mark far out, and the centre too.", "The shares of the highest filled and the lowest empty state are means over any states that are degenerate with them. Those within 0.3 eV can differ, since a flatter band nearby can outweigh that state.", "The rest of the states lies in shells that aren't named, such as most elements' outer s, or in no orbital, as between the atoms. Most metals' empty p shells aren't projected on, so their neighbours' counts and shares take in part of that weight.", "The remaining notes are on the crystal's structure and ground state.", "r²SCAN can choose the wrong magnetic order, or give one to a crystal that really has none."], "caution": "The crystal's structure or ground state is in some doubt; see the notes after the results.", "structure": {"cell": {"a": 6.202, "b": 11.141, "c": 12.283, "beta": 91.21}, "sites": [["Na", "4a", 0, 0, 0], ["Mg", "4e", 0, 0.3449, 0.25], ["Pd", "4e", 0, 0.6724, 0.25], ["Cl", "8f", 0.1447, 0.4924, 0.6363], ["Cl", "8f", 0.1764, 0.1787, 0.6329], ["Cl", "8f", 0.1914, 0.1821, 0.1408]], "relaxed_in": "r²SCAN", "starting_structure": "a calculated one from the Alexandria database"}, "values": {"filled_shells": {"Pd 4d": {"electrons_per_atom": 8.4, "centre_eV": -3.45, "lower_mark_eV": -5.2, "upper_mark_eV": -1.2}, "Cl 3p": {"electrons_per_atom": 5.5, "centre_eV": -2.75, "lower_mark_eV": -4.7, "upper_mark_eV": -1.4}}, "shares_within_0.3_eV_of_the_valence_band_top_percent": {"Cl 3p": 63, "Pd 4d": 34, "the rest": 3}, "shares_within_0.3_eV_of_the_conduction_band_bottom_percent": {"Cl 3p": 58, "Pd 4d": 38, "the rest": 4}, "shares_of_the_highest_filled_state_percent": {"Cl 3p": 65, "Pd 4d": 33, "the rest": 2}, "shares_of_the_lowest_empty_state_percent": {"Cl 3p": 55, "Pd 4d": 38, "the rest": 6}, "other_spins_edge_below_the_valence_band_top_eV": 1.0, "other_spins_edge_above_the_conduction_band_bottom_eV": 0.36, "top_and_bottom_have_opposite_spins": false}, "ground_state": {"method": "r²SCAN", "program": "our DFT code", "energy_above_hull_meV_per_atom": 31, "magnetic_order": "ferromagnetic", "kind_of_order_is_decided_in_this_method": false}, "notes_on_the_results": {"notes": ["The remaining notes are on the crystal's structure and ground state.", "The crystal's relaxation began in space group P-31c with 18 atoms in the primitive cell, and didn't keep that symmetry.", "The magnetic order is undecided, since the lowest states are too close to rank with confidence.", "The gap depends on the order: in r²SCAN and on the same k-points, another state, with opposed spins and no net moment, has a gap that is 0.06 eV wider.", "Without a U, the gap in r²SCAN of a compound with moments on an open d shell can be several times too narrow."]}, "run_times": {"this_property": ["Our DFT code, r²SCAN single point with density of states (18 atoms, 108 k-points, 500-point k-mesh for the density of states, spin-polarised): 2.0 min on 16 vCPUs (Intel Xeon)."]}}